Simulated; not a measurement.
{"fragment": "NH3", "formula": "H3N", "covered_by": "CH2CHCHCH2*, 2 in the cell, or 2.0 a nm²", "face": "Ru(0001)", "about": "Part of a network of reactions for the thermal atomic layer deposition of Ru on itself. The slab was cut from the crystal at rev-vdW-DF2's lattice (a = 2.711, c = 4.276 Å), and is 6.4 Å thick, with its lowest 50% of atoms held. In rev-vdW-DF2's tests of this slab with Cl, CO and an adatom, a finer k-mesh than the energies' moved an energy of adsorption by up to 0.01 eV (0.5%), a wider cell (where the site was the same) by 0.01 eV (0.6%), and more held layers by 0.07 eV (3.3%), where the percentages are of those energies' mean size.", "method": "Plane-wave PAW DFT in our DFT code. rev-vdW-DF2 made the structures and vibrations, from starts that learned potentials proposed, and r²SCAN+rVV10, optB88-vdW and RPBE are single points on those structures. optB88-vdW is close kin to rev-vdW-DF2, so their agreement shows little. RPBE has no dispersion, so it binds large fragments too weakly, to the slab and to each other. A star marks what is adsorbed. Energies are electronic, with no zero-point energy unless they say so. PET-MAD ran with D3 dispersion. The slab is Ru64, with its lowest 32 atoms held, in a cell of 1.02 nm² by 22.5 Å, with a dipole correction. Its k-mesh is 2×2 shifted for structures and 3×3 shifted for energies, which are extrapolated from a Gaussian smearing of 0.2 eV. Each energy had a search for lower electronic states. rev-vdW-DF2's also tested for a magnet, and the other methods have spin only where it found one. In a bond or a structure the slab's atoms are marked (s) and the layer's (l), and z is from the slab's highest atom under the layer alone. Atoms count as bonded within 1.22 times the sum of their covalent radii plus 0.1 Å, and hollows of different stacking aren't told apart. Wavenumbers are with the slab held still, so by the reduced mass the stretch of a bond to one of its atoms is too low, by up to about half where that atom is much the lighter. The layer is held still too, so the stretch of a heavy atom's bond to one of its light atoms can be several times too low. The layer's copies are spectators, and whatever the equation names is added to them. Every structure has that same count, which stay whole on the slab but are arranged anew, and its energy is taken against the layer alone, as its own search arranged it, which needn't be the lowest way. What is added can squeeze the spectators into the rest of a small cell, which can cost more than on a wide face at this coverage. Only a metal atom that is added, bare or in a complex, may bond to spectators, and not if one of its ligands is their like. Any other bond to one counts as another species, and so as another step. Whether such a layer would form, or last at a process's temperature, isn't tested here.", "the_layer_alone_in_rev-vdW-DF2": {"copies_by_their_bonds": {"C to 1 Ru (×2); C to 2 Ru; C to 3 Ru": 2}}, "known_errors": ["Against 9 binding energies of H, O and small molecules on Ru, Rh and Ir, derived from measurements, the mean absolute error was 0.33 eV (29% of the mean size) in rev-vdW-DF2, 0.49 (43%) in r²SCAN+rVV10, 0.33 (29%) in optB88-vdW and 0.29 (25%) in RPBE. In rev-vdW-DF2, all of them were too strong. RPBE's error is mostly that of NH₃ and two alkanes, which it binds too weakly or not at all. In rev-vdW-DF2, 7 differences between them of over 0.2 eV (0.61 on average) were 25% off, and 100% had the right sign. So rev-vdW-DF2 missed our pass mark (0.2 eV and 25%, with differences under 50% off and 85% right in sign). Trends between faces are barely tested. No measured case had a halogen, a precursor or a large ligand, or was on Mo or a compound.", "That check is of clean faces. Among spectators only two values were checked, water's binding among O on Ru and CO's barrier to burning among O on Rh (with 0.44 of a layer, against the measured 0.5), and the mean absolute error was 0.18 eV (20% of the mean size) in rev-vdW-DF2, 0.33 (37%) in r²SCAN+rVV10, 0.18 (21%) in optB88-vdW and 0.27 (30%) in RPBE. These are too few for a pass.", "A lower arrangement may exist. A fragment that is no step's reactant has seldom had such a start.", "Of 161 random states and tops on covered faces, a search twice as long from another seed found one lower by over 0.1 eV for 29 (18%), by 1.12 eV at most, and only a higher one for 25. It found one for 1 of the 2 that had none.", "In 14 random cases with no spin in the narrower cells, VASP's r²SCAN+rVV10 gave the saddles' heights over their two ends within 0.008 eV of this program's on average (1.0% of their mean size), and 0.04 eV at worst."], "search": "The learned potential PET-MAD relaxed 72 starts, and then 32 changes to the lowest. Another learned potential relaxed the lowest again. DFT relaxed 5 of the proposed structures.", "reaction": "NH3(g) → NH3*", "its_energy_eV": {"covered": {"rev-vdW-DF2": -0.78, "r²SCAN+rVV10": -0.85, "optB88-vdW": -0.8, "RPBE": -0.19, "range": "0.66 eV, 101% of their mean size (0.07 eV without RPBE)", "signs": "agree"}, "clean": {"rev-vdW-DF2": -1.19, "r²SCAN+rVV10": -1.3, "optB88-vdW": -1.17, "RPBE": -0.64}}, "rise_from_the_clean_face_eV": {"rev-vdW-DF2": 0.41, "r²SCAN+rVV10": 0.45, "optB88-vdW": 0.37, "RPBE": 0.45, "range": "0.08 eV, 19% of their mean size (0.08 eV without RPBE)", "signs": "agree"}, "in_rev-vdW-DF2": {"bonded": "N to 1 Ru", "bonded_on_the_clean_face": "N to 1 Ru", "bonds_to_the_slab_Å": {"N1–Ru(s)": [2.22]}, "own_bonds_Å": {"N1–H2": 1.02, "N1–H3": 1.02, "N1–H4": 1.03}, "bader_charge_e": 0.1, "bader_charges_e": {"N1": -1.01, "H2": 0.38, "H3": 0.36, "H4": 0.37}, "work_function_eV": {"the_layer_alone": 3.98, "with_it": 3.49}, "wavenumbers_cm-1": "102 124 149 322 550 551 1106 1558 1576 3288 3409 3420", "to_the_nearest_spectators_Å": ["H3–H(l) 2.34", "H3–H(l) 2.71"], "structure_Å": "N1 0.00 0.00 2.21; H2 0.02 0.99 2.46; H3 0.78 -0.47 2.67; H4 -0.89 -0.40 2.54; Ru(s) 0.10 -0.12 0.00; H(l) 0.87 -2.78 2.26; H(l) 3.45 -0.46 2.23"}, "run_times": ["a search for a fragment's layers with the learned potential PET-MAD (124 atoms): 1,649 s on 16 vCPUs (AMD EPYC).", "anneals by molecular dynamics, and relaxations with a learned potential, and not DFT (84 atoms): 85 s on one shared H100.", "relaxations with a learned potential, and not DFT, 2 runs (84 to 88 atoms): 1 to 2 s each on one shared H100.", "rev-vdW-DF2 relaxation of a slab in our DFT code, 9 runs (84 to 88 atoms): 66 to 985 s each on 16 vCPUs (AMD EPYC, Intel Xeon).", "rev-vdW-DF2 single point on a slab in our DFT code, with a search for lower electronic states, 4 runs (84 to 88 atoms): 41 to 842 s each on 16 vCPUs (AMD EPYC, Intel Xeon).", "a search for a fragment's poses with the learned potential PET-MAD (68 atoms): 71 s on 16 vCPUs (AMD EPYC).", "a search for a fragment's poses among spectators with the learned potential PET-MAD (88 atoms): 203 s on 16 vCPUs (AMD EPYC).", "r²SCAN+rVV10 single point on a slab in our DFT code, with a search for lower electronic states, 2 runs (84 to 88 atoms): 226 to 284 s each on 16 vCPUs (Intel Xeon).", "optB88-vdW single point on a slab in our DFT code, with a search for lower electronic states, 2 runs (84 to 88 atoms): 76 to 126 s each on 16 vCPUs (AMD EPYC, Intel Xeon).", "RPBE single point on a slab in our DFT code, with a search for lower electronic states, 2 runs (84 to 88 atoms): 67 to 71 s each on 16 vCPUs (Intel Xeon).", "rev-vdW-DF2 force constants of an adsorbate by finite differences in our DFT code (88 atoms): 491 s on 16 vCPUs (Intel Xeon)."]}